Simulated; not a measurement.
{"formula": "Y2Rh2Cu15", "space_group": "R-3m", "property": "Bader charges", "method": {"name": "r²SCAN, with Bader's analysis of the density", "program": "our DFT code", "known_error": "In our tests on over 100 crystals, our DFT code's and VASP's mean charges of an element differed by 0.01 e in the median, and by about 0.3 e at most, in perchlorates, where our DFT code's match a calculation with all the electrons."}, "notes": ["Sites are numbered by element in the order of the structure's list, and are given only where an element's atoms differ by 0.05 e or more.", "A Bader charge is not an oxidation state: in a salt it's usually smaller, and in an alloy it also counts how the atoms share the space.", "Our own script averages the atoms' charges, and gives any maximum of the density on a bond between two like atoms of a non-metal or metalloid to those atoms.", "Electrons between the atoms, as in an electride, count as an atom's unless the density has a maximum there."], "values": {"mean_charges_e": {"Y": 1.77, "Rh": -0.5, "Cu": -0.17}, "charges_of_unlike_sites_e": {"Cu1": -0.09, "Cu2": -0.15, "Cu3": -0.23}, "mean_basin_volumes_Å3": {"Y": 14.8, "Rh": 16.5, "Cu": 13.0}}, "structure": {"cell": {"a": 8.529, "c": 12.261}, "sites": [["Y", "6c", 0, 0, 0.3345], ["Rh", "6c", 0, 0, 0.1053], ["Cu", "9d", 0.5, 0, 0.5], ["Cu", "18f", 0.2923, 0, 0], ["Cu", "18h", 0.1651, 0.8349, 0.4842]], "relaxed_in": "r²SCAN", "starting_structure": "a calculated one from the Alexandria database"}, "ground_state": {"method": "r²SCAN", "program": "our DFT code", "energy_above_hull_meV_per_atom": 37, "magnetic_order": "none"}, "run_times": {"this_property": ["Our DFT code, r²SCAN single point with Bader charges (19 atoms, 400 k-points): 31 s on 16 vCPUs (Intel Xeon)."]}}